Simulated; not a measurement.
{"formula": "Sc2Au2Sn", "space_group": "P4/mbm", "property": "Bader charges", "method": {"name": "r²SCAN, with Bader's analysis of the density", "program": "our DFT code", "known_error": "In our tests on over 100 crystals, our DFT code's and VASP's mean charges of an element differed by 0.01 e in the median, and by about 0.3 e at most, in perchlorates, where our DFT code's match a calculation with all the electrons."}, "notes": ["A Bader charge is not an oxidation state: in a salt it's usually smaller, and in an alloy it also counts how the atoms share the space.", "Our own script averages the atoms' charges, and gives any maximum of the density on a bond between two like atoms of a non-metal or metalloid to those atoms.", "Electrons between the atoms, as in an electride, count as an atom's unless the density has a maximum there.", "The values leave out spin–orbit coupling.", "The remaining notes are on the crystal's structure and ground state.", "A real form can lie above another if it is made at high pressure or temperature. DFT can also misrank two forms, as r²SCAN puts rutile above anatase, and hcp Co above bcc."], "values": {"mean_charges_e": {"Sc": 1.65, "Au": -1.52, "Sn": -0.26}, "mean_basin_volumes_Å3": {"Sc": 11.2, "Au": 26.4, "Sn": 26.7}}, "structure": {"cell": {"a": 7.608, "c": 3.516}, "sites": [["Sc", "4g", 0.1671, 0.6671, 0], ["Au", "4h", 0.3701, 0.8701, 0.5], ["Sn", "2b", 0, 0, 0.5]], "relaxed_in": "r²SCAN", "starting_structure": "a calculated one from the Materials Project"}, "ground_state": {"method": "r²SCAN", "program": "our DFT code", "energy_above_hull_meV_per_atom": 50, "magnetic_order": "none"}, "notes_on_the_results": {"notes": ["The remaining notes are on the crystal's structure and ground state.", "Another structure of this formula, one from the Materials Project in space group P4_2/mnm, lies 17 meV per atom below the crystal."]}, "run_times": {"this_property": ["Our DFT code, r²SCAN single point with Bader charges (10 atoms, 448 k-points): 20 s on 4 vCPUs (AMD EPYC)."]}}